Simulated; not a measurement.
{"formula": "C13H16Br2Zr", "space_group": "P-1", "property": "orbital make-up of the electronic states", "method": {"name": "r²SCAN+rVV10, with Löwdin's projections of the states", "program": "our DFT code", "known_error": "In our tests on 61 crystals, our DFT code and VASP agreed within 0.05 eV on a centre and 1 point on a share nine times in ten, but another choice of orbitals often changes a share by 10 to 60% of itself, and typically moves a centre by 0.1 eV, or by 0.3 for an early metal's d and 0.7 for a metal's p."}, "notes": ["Our DFT code projects the states on free atoms' orbitals, made orthogonal by Löwdin's method, and our own script averages over energy, so counts and shares are approximate.", "A shell's centre is the mean energy of the middle 80% of its filled states, over all its element's atoms, and its marks are the means around their 10% and 90% points. Its count includes its share of the bonds, so a formally empty shell has one too.", "Energies are from the valence-band top, and states are counted down to −12 eV, or −17 for Zr 4d, C 2p and Br 4p. A shell may have gaps between its marks, so its centre is a mean and needn't be a level. Weight in a distant band can pull a mark far out, and the centre too.", "The shares of the highest filled and the lowest empty state are means over any states that are degenerate with them. Those within 0.3 eV can differ, since a flatter band nearby can outweigh that state.", "The rest of the states lies in shells that aren't named, such as most elements' outer s, or in no orbital, as between the atoms. Most metals' empty p shells aren't projected on, so their neighbours' counts and shares take in part of that weight.", "These states are calculated without spin–orbit coupling, which would split Br 4p.", "The remaining notes are on the crystal's structure and ground state.", "In a crystal of molecules, the gap in r²SCAN+rVV10 was typically 35 to 45% narrower than by G₀W₀ in our tests."], "values": {"filled_shells": {"Zr 4d": {"electrons_per_atom": 2.5, "centre_eV": null, "lower_mark_eV": null, "upper_mark_eV": -0.5}, "C 2p": {"electrons_per_atom": 3.1, "centre_eV": null, "lower_mark_eV": null, "upper_mark_eV": -1.7}, "H 1s": {"electrons_per_atom": 0.7, "centre_eV": -5.82, "lower_mark_eV": -9.4, "upper_mark_eV": -3.3}, "Br 4p": {"electrons_per_atom": 5.4, "centre_eV": -2.18, "lower_mark_eV": -3.1, "upper_mark_eV": -1.1}}, "shares_within_0.3_eV_of_the_valence_band_top_percent": {"C 2p": 68, "Zr 4d": 14, "Br 4p": 14, "H 1s": 1, "the rest": 3}, "shares_within_0.3_eV_of_the_conduction_band_bottom_percent": {"Zr 4d": 56, "C 2p": 28, "Br 4p": 11, "H 1s": 1, "the rest": 4}, "shares_of_the_highest_filled_state_percent": {"C 2p": 69, "Br 4p": 15, "Zr 4d": 13, "H 1s": 1, "the rest": 3}, "shares_of_the_lowest_empty_state_percent": {"Zr 4d": 57, "C 2p": 27, "Br 4p": 10, "H 1s": 1, "the rest": 5}}, "structure": {"cell": {"a": 6.787, "b": 9.368, "c": 11.501, "alpha": 91.32, "beta": 104.32, "gamma": 103.94}, "sites": [["Zr", "2i", 0.1466, 0.1974, 0.2472], ["C", "2i", 0.0766, 0.9521, 0.3353], ["C", "2i", 0.1334, 0.9267, 0.2277], ["C", "2i", 0.1478, 0.3831, 0.0862], ["C", "2i", 0.1723, 0.4834, 0.1809], ["C", "2i", 0.2542, 0.0445, 0.4176], ["C", "2i", 0.3028, 0.303, 0.0859], ["C", "2i", 0.3441, 0.0057, 0.2424], ["C", "2i", 0.3831, 0.6297, 0.379], ["C", "2i", 0.3892, 0.5512, 0.2629], ["C", "2i", 0.4193, 0.0794, 0.3605], ["C", "2i", 0.4747, 0.3265, 0.1892], ["C", "2i", 0.4809, 0.3382, 0.8038], ["C", "2i", 0.485, 0.421, 0.2863], ["H", "2i", 0, 0.3523, 0.0175], ["H", "2i", 0.0322, 0.8622, 0.1467], ["H", "2i", 0.0764, 0.0899, 0.6491], ["H", "2i", 0.0419, 0.5285, 0.188], ["H", "2i", 0.2617, 0.0845, 0.5076], ["H", "2i", 0.2828, 0.558, 0.426], ["H", "2i", 0.2896, 0.2268, 0.0106], ["H", "2i", 0.3201, 0.2968, 0.7471], ["H", "2i", 0.3234, 0.7275, 0.3599], ["H", "2i", 0.3965, 0.575, 0.6299], ["H", "2i", 0.4327, 0.0091, 0.176], ["H", "2i", 0.4157, 0.7421, 0.8028], ["H", "2i", 0.4243, 0.8515, 0.6004], ["H", "2i", 0.4507, 0.7556, 0.1752], ["H", "2i", 0.4579, 0.3352, 0.5614], ["H", "2i", 0.4743, 0.3912, 0.8877], ["Br", "2i", 0.0074, 0.6988, 0.5916], ["Br", "2i", 0.2142, 0.9124, 0.9145]], "relaxed_in": "r²SCAN+rVV10", "starting_structure": "a measured one from the Crystallography Open Database"}, "ground_state": {"method": "r²SCAN+rVV10", "program": "our DFT code", "energy_above_hull_meV_per_atom": 127, "magnetic_order": "none"}, "notes_on_the_results": {"notes": ["Part of Zr 4d lies far down, among the s bands, which pull its lower mark down to −9.8 eV, and can pull its centre too, which comes out at −2.64 eV, so neither is given as a value.", "Part of C 2p lies far down, among the s bands, which pull its lower mark down to −10.7 eV, and can pull its centre too, which comes out at −5.34 eV, so neither is given as a value."]}, "run_times": {"this_property": ["Our DFT code, r²SCAN+rVV10 single point with density of states (64 atoms, 36 k-points, 270-point k-mesh for the density of states): 3.4 min on 16 vCPUs (Intel Xeon)."]}}